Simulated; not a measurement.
{"formula": "C9H12O8Zn", "space_group": "P-1", "property": "effective masses", "method": {"name": "r²SCAN+rVV10 without spin–orbit coupling or phonons, as the bare bands' conductivity masses, averaged over each edge's carriers at 300 K", "program": "The DFT code and BoltzTraP2 26.3.1"}, "notes": ["A carrier's mass is the harmonic mean over directions.", "The distance to the next band is the least at one k-point, among the states within 0.1 eV of the edge.", "A density-of-states mass gives the effective density of states at 300 K, and can lie under the conductivity mass where a band isn't parabolic.", "Values are capped at 50 mₑ. A heavier mass is only rough, and the interpolation's noise can make it far too light.", "Coordinates of k are in the reciprocal axes of the conventional cell.", "The remaining notes are on the crystal's structure and ground state.", "The gap in r²SCAN+rVV10 is typically 20 to 30% too narrow, by our tests."], "caution": "Some of these results are doubtful; see the notes after them.", "values": {"electron_mass_mₑ": 3.6, "electron_masses_by_direction_mₑ": {"at 3° from a": 1.5, "at 19° from c": 9.7, "at 20° from the normal to the ac plane": 23}, "electron_density_of_states_mass_mₑ": 4.3, "effective_density_of_conduction_states_at_300_K_per_cm3": 2.2e+20, "conduction_bottom_at": "zone-boundary point k = (0.5, 0, −0.5)", "distance_to_the_next_conduction_band_eV": 0.57, "hole_mass_mₑ": 30, "hole_masses_by_direction_mₑ": {"at 6° from a": 15, "at 19° from b": 33, "normal to the ab plane": "over 50"}, "hole_density_of_states_mass_mₑ": 12, "effective_density_of_valence_states_at_300_K_per_cm3": 1.1e+21, "valence_top_at": "zone-boundary point k = (0.5, −0.5, 0.5)", "distance_to_the_next_valence_band_eV": 0.5}, "structure": {"cell": {"a": 7.483, "b": 8.412, "c": 9.613, "alpha": 112.22, "beta": 91.31, "gamma": 102.51}, "sites": [["Zn", "2i", 0.0944, 0.3952, 0.1149], ["H", "2i", 0.1284, 0.3673, 0.5445], ["H", "2i", 0.1784, 0.9045, 0.0086], ["H", "2i", 0.1715, 0.6925, 0.6141], ["H", "2i", 0.2321, 0.0051, 0.7324], ["H", "2i", 0.2625, 0.7446, 0.917], ["H", "2i", 0.3121, 0.9121, 0.2681], ["H", "2i", 0.3578, 0.5959, 0.5421], ["H", "2i", 0.3737, 0.6605, 0.2797], ["H", "2i", 0.404, 0.8128, 0.6884], ["H", "2i", 0.4507, 0.5116, 0.1579], ["H", "2i", 0.4327, 0.237, 0.0735], ["H", "2i", 0.454, 0.6739, 0.0272], ["C", "2i", 0.12, 0.306, 0.7981], ["C", "2i", 0.1752, 0.2504, 0.5321], ["C", "2i", 0.1802, 0.1984, 0.6525], ["C", "2i", 0.2214, 0.2056, 0.2651], ["C", "2i", 0.2259, 0.1485, 0.3942], ["C", "2i", 0.2334, 0.0439, 0.637], ["C", "2i", 0.2762, -0.0069, 0.3764], ["C", "2i", 0.278, 0.9399, 0.4973], ["C", "2i", 0.3132, 0.7185, 0.587], ["O", "2i", 0.0222, 0.4081, 0.7931], ["O", "2i", 0.1506, 0.7895, 0.9222], ["O", "2i", 0.1754, 0.35, 0.2911], ["O", "2i", 0.1704, 0.2846, 0.9149], ["O", "2i", 0.2648, 0.1129, 0.1397], ["O", "2i", 0.3244, 0.7839, 0.4692], ["O", "2i", 0.3692, 0.5929, 0.1711], ["O", "2i", 0.4568, 0.6736, 0.9253]], "relaxed_in": "r²SCAN+rVV10", "starting_structure": "a measured one from the Crystallography Open Database"}, "ground_state": {"method": "r²SCAN+rVV10", "program": "dft", "energy_above_hull_meV_per_atom": 140, "magnetic_order": "none"}, "notes_on_the_results": {"notes": ["Holes, whose edge lies at the zone-boundary point k = (0.5, −0.5, 0.5): 14.7 mₑ at 6° from a, 32.9 at 19° from b and 880 normal to the ab plane, with a harmonic mean of 30.2. Their density-of-states mass, with all bands and valleys, is 12.1 mₑ. At the edge's own wavevector, the next band lies 0.51 eV lower. Among the states within 0.1 eV of the edge, that vertical distance falls to about 0.50 eV."], "on_the_method": {"known_error": "We have no test on bands as narrow as its electrons' and holes', whose masses depend strongly on the functional, and whose real carriers often hop as small polarons."}}, "run_times": {"this_property": ["r²SCAN+rVV10 single point with band energies, 4 runs (60 atoms, 18 k-points): from 21 s (bands at 61 k-points) to 51 s (bands at 320 k-points) on 16 vCPUs (AMD EPYC), summing to 2.8 min.", "BoltzTraP2, band interpolation and Boltzmann transport (60 atoms, 3 bands, 314 irreducible k-points): 3 s on 4 vCPUs (AMD EPYC).", "Together these used 45 vCPU-minutes."]}}